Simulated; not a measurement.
{"formula": "Ca3MgO4", "space_group": "Pmmm", "property": "surface energy and band edges", "of": {"face": "(0 1 0)", "terminations": ["CaMgO2, with Ca2O2 at 2.35 Å beneath it as cut", "Ca2O2, with CaMgO2 at 2.35 Å beneath it as cut"]}, "method": {"name": "r²SCAN on a slab, with HSE06 for the band edges that are marked so", "program": "dft", "known_error": "In our tests on ten faces, ionisation energies were on average 0.4 eV off in HSE06 and 0.8 in r²SCAN, and up to 1.1 and 1.7 too low (MgO), and seven faces' affinities 0.3 and 0.4 eV off on average, and up to 0.9 and 1.2; the surface energy is untested."}, "notes": ["The band edges are the crystal's own, and leave out the face's states in the gap, which either side may hold.", "The cut breaks 13.8 Ca–O (2.35 Å) and 4.6 Mg–O (2.35 Å) bonds per nm², for the two new faces together.", "The slab's two sides differ, so its energy and stress are their means, and any pair of numbers is in the order of the terminations.", "The slab is bare and stoichiometric. A learned potential (PET-OMat) chose its cut and starting positions, from which r²SCAN relaxed it, with its middle held. A reconstruction may have been missed.", "The remaining notes are on the crystal's structure and ground state.", "The gap in r²SCAN is typically 20 to 30% too narrow, by our tests."], "caution": "Some of these results are doubtful; see the notes after them.", "values": {"mean_surface_energy_J_per_m2": 0.78, "ionisation_energy_eV": [4.95, 3.93], "electron_affinity_eV": [0.47, -0.56], "ionisation_energy_hse06_eV": [5.61, 4.53], "electron_affinity_hse06_eV": [-0.01, -1.09], "empty_surface_states_below_conduction_bottom_eV": 1.29, "mean_tensile_surface_stress_averaged_over_directions_N_per_m": 2.1, "outer_atoms_move_out_from_slab_middle_A": [{"Ca": 0.04, "Mg": -0.18, "O": -0.03}, {"Ca": -0.04, "O": -0.09}]}, "structure": {"cell": {"a": 3.284, "b": 4.7, "c": 6.607}, "sites": [["Ca", "1a", 0, 0, 0], ["Ca", "2t", 0.5, 0.5, 0.2577], ["Mg", "1c", 0, 0, 0.5], ["O", "1e", 0, 0.5, 0], ["O", "1g", 0, 0.5, 0.5], ["O", "2s", 0.5, 0, 0.2707]], "relaxed_in": "r²SCAN", "starting_structure": "a calculated one from the Open Quantum Materials Database", "slab": {"atoms": 40, "thickness_A": 23.5, "surface_cell": {"a": 3.28, "b": 6.61, "gamma": 90.0}}}, "ground_state": {"method": "r²SCAN", "program": "dft", "energy_above_hull_meV_per_atom": 85, "magnetic_order": "none"}, "notes_on_the_results": {"notes": ["The lowest of the face's empty states lies only 0.73 eV under the lower of the two vacuum levels. If it's on that side, it may reach well outside the face."]}, "run_times": {"this_property": ["The learned potential PET-OMat, first guess at the structure, which DFT may not use (8 atoms): 12 s on 4 vCPUs (AMD EPYC).", "The learned potential PET-OMat, screening and relaxations of candidate slabs, 3 runs (at most 128 atoms): from 30 s (1 face) to 3.6 min (13 faces) on 16 vCPUs, summing to 4.9 min.", "r²SCAN relaxation in a fixed cell, 6 runs (cell with vacuum): from 9 s (24 atoms, 15 k-points, 3 steps) to 30 s (64 atoms, 8 k-points, 4 steps) on 16 vCPUs (AMD EPYC), summing to 1.7 min.", "r²SCAN single point, 5 runs (cell with vacuum): from 12 s (40 atoms, 15 k-points) to 19 s (64 atoms, 15 k-points) on 16 vCPUs (AMD EPYC), summing to 83 s.", "r²SCAN single point, 8 runs: from 6 s (8 atoms, 168 k-points) to 28 s (32 atoms, 20 k-points, cell with vacuum) on 4 vCPUs (AMD EPYC), summing to 2.1 min.", "r²SCAN single point with band energies, 3 runs (cell with vacuum): from 38 s (48 atoms, 20 k-points, bands at 22 k-points) to 54 s (64 atoms, 15 k-points, bands at 18 k-points) on 16 vCPUs (AMD EPYC), summing to 2.3 min.", "r²SCAN single point with band energies, 2 runs (8 atoms, bands at 1 k-point): 5 s (64 k-points) and 5 s (108 k-points) on 4 vCPUs (AMD EPYC).", "HSE06 single point with band energies (8 atoms, 64 k-points, bands at 1 k-point): 10 s on 16 vCPUs (AMD EPYC).", "HSE06 single point, 3 runs (cell with vacuum): from 20 s (32 atoms, 6 k-points) to 37 s (40 atoms, 6 k-points) on 16 vCPUs (AMD EPYC), summing to 79 s.", "Together these used 3.3 vCPU-hours.", "These runs were for 3 cuts of its faces together."]}}